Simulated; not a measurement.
{"formula": "K2B4O7", "space_group": "P-1", "property": "relaxed structure and ground state", "method": {"name": "r²SCAN", "program": "dft", "in_general": "The crystal is relaxed with density functional theory in a plane-wave PAW code, using r²SCAN, a meta-GGA functional, with spin. DFT starts from a learned potential's guess (PET-MAD or PET-OMat) where that lies near the starting structure, and from the starting structure too where the guess goes far. A few collinear magnetic orders are tried wherever a moment survives, and the relaxation keeps the starting symmetry unless such an order lowers it. All this is at 0 K, for perfectly ordered crystals, without zero-point energy, spin–orbit coupling, a Hubbard U or long-range dispersion forces."}, "values": {"volume_Å3_per_atom": 11.94, "density_g_per_cm3": 2.5, "formation_energy_eV_per_atom": -2.569, "cohesive_energy_eV_per_atom": 6.13, "band_gap_eV": 5.51, "least_direct_gap_eV": 5.55, "magnetic_order": "none"}, "structure": {"cell": {"a": 6.5, "b": 9.599, "c": 10.398, "alpha": 89.38, "beta": 77.34, "gamma": 78.8}, "sites": [["K", "2i", 0.1293, 0.1254, 0.0414], ["K", "2i", 0.1628, 0.5226, 0.1275], ["K", "2i", 0.2474, 1.0035, 0.4053], ["K", "2i", 0.2897, 0.6268, 0.5027], ["B", "2i", 0.0492, 0.1536, 0.7313], ["B", "2i", 0.1684, 0.3006, 0.5461], ["B", "2i", 0.3094, 0.9104, 0.7295], ["B", "2i", 0.3141, 0.3128, 0.7484], ["B", "2i", 0.3672, 0.8084, 0.1577], ["B", "2i", 0.3756, 0.5556, 0.8126], ["B", "2i", 0.3841, 0.2986, 0.3148], ["B", "2i", 0.4437, 0.7775, 0.9059], ["O", "2i", 0.0124, 0.2292, 0.6093], ["O", "2i", 0.1523, 0.8693, 0.1822], ["O", "2i", 0.1555, 0.231, 0.8044], ["O", "2i", 0.1755, 0.0111, 0.677], ["O", "2i", 0.1807, 0.321, 0.4135], ["O", "2i", 0.2689, 0.4454, 0.8312], ["O", "2i", 0.3006, 0.9021, 0.8619], ["O", "2i", 0.3006, 0.3515, 0.6104], ["O", "2i", 0.3286, 0.6552, 0.9138], ["O", "2i", 0.3516, 0.2554, 0.19], ["O", "2i", 0.4557, 0.8148, 0.6395], ["O", "2i", 0.4601, 0.763, 0.2611], ["O", "2i", 0.4729, 0.4326, 0.3006], ["O", "2i", 0.4886, 0.8026, 0.0326]], "relaxed_in": "r²SCAN", "starting_structure": "a measured one from the Crystallography Open Database", "before_relaxation": {"space_group": "P-1", "cell": {"a": 6.484, "b": 9.604, "c": 10.413, "alpha": 89.28, "beta": 77.25, "gamma": 78.75}, "sites": [["K", "2i", 0.1306, 0.1249, 0.0414], ["K", "2i", 0.1639, 0.52, 0.1255], ["K", "2i", 0.2508, 0.9988, 0.4071], ["K", "2i", 0.2876, 0.6257, 0.5026], ["B", "2i", 0.0498, 0.1547, 0.7321], ["B", "2i", 0.1685, 0.3, 0.5461], ["B", "2i", 0.3088, 0.9112, 0.7296], ["B", "2i", 0.3134, 0.3137, 0.7492], ["B", "2i", 0.3668, 0.8075, 0.1562], ["B", "2i", 0.3747, 0.5566, 0.8119], ["B", "2i", 0.3839, 0.2978, 0.3157], ["B", "2i", 0.4431, 0.7772, 0.9055], ["O", "2i", 0.0119, 0.23, 0.6102], ["O", "2i", 0.1519, 0.8687, 0.181], ["O", "2i", 0.1553, 0.2313, 0.8057], ["O", "2i", 0.1762, 0.0121, 0.6775], ["O", "2i", 0.1803, 0.3206, 0.4147], ["O", "2i", 0.2669, 0.4467, 0.8306], ["O", "2i", 0.2982, 0.9015, 0.8621], ["O", "2i", 0.3034, 0.3501, 0.6101], ["O", "2i", 0.329, 0.6545, 0.9134], ["O", "2i", 0.351, 0.2554, 0.1907], ["O", "2i", 0.4554, 0.8167, 0.639], ["O", "2i", 0.4593, 0.7619, 0.2593], ["O", "2i", 0.4749, 0.431, 0.3019], ["O", "2i", 0.4884, 0.8023, 0.0314]]}}, "measured": ["Measured at an unlisted temperature: a = 6.484 Å, b = 9.604 Å, c = 10.413 Å, α = 89.28°, β = 77.25° and γ = 78.75° (Krogh-Moe, Acta Crystallographica B 28, 3089, 1972; COD 2107366). The relaxed volume is 0.1% larger. In the measured cell, the relaxed fractional coordinates put every atom within 0.06 Å of its measured place."], "notes_on_the_results": {"notes": ["Relaxed K₂B₄O₇: space group P-1, 52 atoms in the primitive cell, 11.94 Å³ per atom, 2.50 g/cm³", "Neighbours: K1 has 8 O (6 at 2.64 to 2.84 and 2 at 3.24 to 3.25 Å) [2 more O at 3.49 to 3.55 Å]. K2 has 8 O at 2.67 to 3.37 Å [2 more O at 3.49 to 3.54 Å]. K3 has 10 O at 2.72 to 3.38 Å and 1 K at 3.40 Å [1 more O at 3.64 Å]. K4 has 8 O at 2.65 to 2.93 Å [1 more O at 3.34 Å]. B1, B4, B7 and B8 have 4 O at 1.43 to 1.50 Å. B2, B3, B5 and B6 have 3 O at 1.36 to 1.38 Å. O1 and O9 have 2 B at 1.37 to 1.50 Å (117 to 121° apart) and 3 K (1 at 2.65 to 2.67 and 2 at 2.99 to 3.35 Å). O2 and O11 have 2 B at 1.37 to 1.50 Å (120 to 138° apart) and 3 K (2 at 2.81 to 2.90 and 1 at 3.25 to 3.38 Å). O3, O4, O5, O7, O8 and O12 have 2 B at 1.36 to 1.50 Å (117 to 131° apart) and 2 K at 2.64 to 3.08 Å. O6 has 2 B at 1.36 and 1.49 Å (128° apart) and 2 K at 2.70 and 3.07 Å. O10 has 2 B at 1.44 and 1.46 Å (110° apart) and 3 K (1 at 2.76, 1 at 2.78 and 1 at 3.34 Å). O13 has 2 B at 1.38 and 1.50 Å (117° apart) and 3 K (1 at 2.73, 1 at 2.81 and 1 at 2.99 Å). O14 has 2 B at 1.36 and 1.44 Å (132° apart) and 1 K at 2.66 Å. The shortest K–B distance is 3.07 Å and K–K 3.28 Å.", "Formation energy: −2.569 eV per atom, from bcc K (space group Im-3m), α-rhombohedral B (space group R-3m) and O₂ molecules.", "Cohesive energy: 6.13 eV per atom, from free atoms. The elements' own are K 0.85, B 6.19, O 2.84.", "Magnetism: no moments survive from a start with parallel spins.", "Band gap (r²SCAN): 5.51 eV, indirect, from a point near k = (0.46, 0.38, 0.25) to Γ. The least direct gap is 5.55 eV, at Γ. Here k is in the reciprocal axes of the conventional cell."]}, "run_times": {"this_calculation": ["The learned potential PET-MAD, first guess at the structure, which DFT may not use (52 atoms): 28 s on 4 vCPUs (Intel Xeon).", "r²SCAN single point, 2 runs (52 atoms): 15 s (18 k-points, spin-polarised) and 38 s (72 k-points) on 16 vCPUs (AMD EPYC).", "r²SCAN relaxation (52 atoms, 18 k-points, 5 steps): 20 s on 16 vCPUs (Intel Xeon).", "r²SCAN single point with band energies, 2 runs (52 atoms, 18 k-points): 18 s (bands at 22 k-points) and 4.2 min (bands at 74 k-points) on 16 vCPUs (Intel Xeon).", "Together these used 93 vCPU-minutes."]}}